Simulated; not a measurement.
{"formula": "Ba2RhPtBi4", "space_group": "Amm2", "property": "relaxed structure and formation energy", "method": {"name": "r²SCAN+rVV10", "program": "dft"}, "notes": ["A learned potential took the relaxation's first steps, and DFT finished it. No distortion of lower symmetry was looked for, except any that an order of spins or orbitals brings, so the crystal may be unstable against one.", "The values with spin–orbit coupling rest on a further run, with no atom moved. All the others leave it out. In our tests on four compounds of Pb, formation energies lay 0.12 eV per atom below measured enthalpies on average without the coupling, and 0.03 below with it.", "The hull is built from a list of measured and predicted phases of these elements, in the same method. Most of those were relaxed by a learned potential and then loosely by DFT, which in a few left the potential's cell as it was.", "In our tests the cohesive energies of 22 transition metals missed by 0.4 eV per atom on average, and a compound carries its elements' errors in proportion.", "Without spin–orbit coupling, which lowers free atoms of Tl, Pb, Bi and Po, the cohesive energy is too high.", "The states at the Fermi level are averaged over about 0.1 eV.", "A label such as Ba1 counts that element's sites, in the structure's order.", "The formation energy is relative to bcc Ba, fcc Rh, fcc Pt and rhombohedral Bi.", "Our list of phases has no other structure of this formula, so none was compared."], "structure": {"cell": {"a": 5.061, "b": 4.946, "c": 19.171}, "sites": [["Ba", "2a", 0, 0, 0], ["Ba", "2b", 0.5, 0, 0.2157], ["Rh", "2a", 0, 0, 0.7978], ["Pt", "2b", 0.5, 0, 0.4234], ["Bi", "2a", 0, 0, 0.3588], ["Bi", "2a", 0, 0, 0.6591], ["Bi", "2b", 0.5, 0, 0.5647], ["Bi", "2b", 0.5, 0, 0.8557]], "relaxed_in": "r²SCAN+rVV10", "before_relaxation": {"source": "a calculated one from the Open Quantum Materials Database", "space_group": "Amm2", "cell": {"a": 5.144, "b": 4.993, "c": 19.41}, "sites": [["Ba", "2a", 0, 0, 0], ["Ba", "2b", 0.5, 0, 0.2152], ["Rh", "2a", 0, 0, 0.7956], ["Pt", "2b", 0.5, 0, 0.4223], ["Bi", "2a", 0, 0, 0.358], ["Bi", "2a", 0, 0, 0.657], ["Bi", "2b", 0.5, 0, 0.5629], ["Bi", "2b", 0.5, 0, 0.8538]]}}, "values": {"formation_energy_eV_per_atom": -0.721, "energy_above_hull_meV_per_atom": 0, "cohesive_energy_eV_per_atom": 4.04, "band_gap_eV": 0.0, "states_at_fermi_level_per_eV_per_atom": 0.42, "unenhanced_sommerfeld_coefficient_mJ_per_K2_per_mol_of_atoms": 1.0, "density_g_per_cm3": 9.75, "volume_Å3_per_atom": 30.0, "magnetic_order": "none", "formation_energy_with_spin_orbit_eV_per_atom": -0.683, "band_gap_with_spin_orbit_eV": 0.0, "states_at_fermi_level_with_spin_orbit_per_eV_per_atom": 0.38, "dimensions_of_bonding": 3, "is_polar": true, "nearest_neighbours_Å": {"Rh–Bi": 2.66, "Pt–Bi": 2.71, "Ba–Bi": 3.65}, "neighbours": {"Ba1": "10 Bi (2 at 3.67, 6 at 3.75 and 2 at 3.93 Å), 4 Pt at 3.83 Å and 1 Rh at 3.88 Å", "Ba2": "10 Bi at 3.65 to 3.81 Å and 4 Rh at 3.87 Å", "Rh": "5 Bi (1 at 2.66, 2 at 2.74 and 2 at 2.76 Å) and 5 Ba (4 at 3.87 and 1 at 3.88 Å)", "Pt": "5 Bi (1 at 2.71, 2 at 2.79 and 2 at 2.82 Å) and 4 Ba at 3.83 Å", "Bi1 and Bi4": "2 Rh at 2.74 to 2.76 Å, 2 Pt at 2.79 to 2.82 Å, 4 Bi at 3.54 Å and 4 Ba at 3.65 to 3.75 Å", "Bi2": "1 Rh at 2.66 Å, 2 Bi at 3.11 Å and 6 Ba (4 at 3.70 and 2 at 3.93 Å)", "Bi3": "1 Pt at 2.71 Å, 2 Bi at 3.11 Å and 6 Ba (4 at 3.75 and 2 at 3.81 Å)"}, "lowest_mixture_of_other_formulas": [{"formula": "BaPtBi2", "space_group": "Cmcm", "share_of_atoms": 0.5, "formation_energy_eV_per_atom": -0.758, "structure_is_by_analogy": true}, {"formula": "BaRhBi2", "space_group": "Cmcm", "share_of_atoms": 0.5, "formation_energy_eV_per_atom": -0.675, "structure_is_from": "Alexandria"}], "energy_above_that_mixture_meV_per_atom": -5}, "notes_on_the_results": {"notes": ["The relaxed crystal is itself among the listed phases, one from OQMD.", "No lower state came from starting with parallel or opposed spins."], "on_the_method": {"known_error": "On compounds with a large volume per atom in our tests, it missed measured formation enthalpies by 0.06 eV per atom and volumes by 1.7% on average. Its competing phases and elements may have used any of our builds. Put on one zero, their energies agreed within 0.13 meV per atom in nine of ten, but about one magnetic run in fifty ended in another state."}}, "run_times": {"relaxation_and_ground_state": ["The learned potential PET-MAD, first guess at the structure, which DFT may not use (8 atoms): 8 s on 4 vCPUs (AMD EPYC).", "r²SCAN+rVV10 single point, 5 runs (8 atoms): from 16 s (160 k-points, light settings) to 22 s (48 k-points, spin-polarised) on 4 vCPUs, summing to 92 s.", "r²SCAN+rVV10 single point, 7 runs: from 12 s (8 atoms, 189 k-points, spin-polarised, light settings) to 33 s (16 atoms, 96 k-points, spin-polarised, light settings) on 16 vCPUs (AMD EPYC), summing to 2.3 min.", "r²SCAN+rVV10 relaxation (8 atoms, 160 k-points, 5 steps): 15 s on 16 vCPUs (AMD EPYC).", "r²SCAN+rVV10 single point with band energies (8 atoms, 216 k-points, bands at 202 k-points): 18 s on 16 vCPUs (AMD EPYC).", "r²SCAN+rVV10 single point with density of states (8 atoms, 72 k-points, 576-point k-mesh for the density of states): 11 s on 16 vCPUs (AMD EPYC).", "r²SCAN+rVV10+SOC single point with density of states (8 atoms, 72 k-points, 576-point k-mesh for the density of states): 32 s on 16 vCPUs (AMD EPYC).", "Together these used 64 vCPU-minutes."]}}